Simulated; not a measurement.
{"formula": "Cs2UAs2S6", "space_group": "C2/m", "property": "spin–orbit splittings at the band edges", "method": {"name": "r²SCAN with spin–orbit coupling", "program": "dft", "known_error": "In our tests on 11 semiconductors with no atom heavier than tellurium, r²SCAN's split-off energies were typically 5% under the measured ones (in Carrier and Wei, arXiv:cond-mat/0403409), while its gaps are usually too narrow, and its spin splittings have had only one test against measurement (Sakano et al., arXiv:1205.3005)."}, "notes": ["The bands, and so the gap, were made self-consistent with spin–orbit coupling, with no atom moved.", "The crystal has an inversion, which with time reversal keeps every level twofold, so no band's spins are split.", "Coordinates of k are in the reciprocal axes of the conventional cell.", "The remaining notes are on the crystal's structure and ground state.", "With spin–orbit coupling a gap in r²SCAN+rVV10 is usually too narrow, so it needn't be nearer the real one than the gap without."], "caution": "The crystal's structure or ground state is in some doubt; see the notes after the results.", "structure": {"cell": {"a": 15.129, "b": 6.992, "c": 7.091, "beta": 113.33}, "sites": [["Cs", "4i", 0.2529, 0, 0.7802], ["U", "2a", 0, 0, 0], ["As", "4i", 0.4657, 0, 0.6329], ["S", "4i", 0.1645, 0, 0.2439], ["S", "8j", 0.0618, 0.2616, 0.8092]], "relaxed_in": "r²SCAN+rVV10", "starting_structure": "a calculated one from the Alexandria database"}, "values": {"r²SCAN_gap_without_the_coupling_eV": 0.98, "r²SCAN_gap_with_the_coupling_eV": 0.77, "valence_top_at": "zone-boundary point k = (0.5, 0.5, 0)", "conduction_bottom_at": "zone-boundary point k = (0.5, 0.5, −0.5)", "valence_spin_splitting_meV": 0, "valence_spin_splitting_coefficient_α_eV_Å": 0, "conduction_spin_splitting_meV": 0, "conduction_spin_splitting_coefficient_α_eV_Å": 0}, "ground_state": {"method": "r²SCAN+rVV10", "program": "dft", "energy_above_hull_meV_per_atom": 98, "magnetic_order": "none"}, "notes_on_the_results": {"notes": ["Without the coupling, the conduction edge at the zone-boundary point k = (1, 0, −0.5) has three levels within 362 meV. With it, the second pair of levels there lies 395 meV higher than the first, and the third 671 meV higher. The closest fit to one threefold level has a split-off energy of 465 meV. That doesn't count as a value, since they may be unrelated f levels of U.", "Without the coupling, the valence edge isn't a threefold level that lies clear of the other bands, so it gets no split-off energy.", "The remaining notes are on the crystal's structure and ground state.", "At its size, the gap in r²SCAN+rVV10 is typically 20 to 40% too narrow, by our tests, and can be under half the real one."]}, "run_times": {"this_property": ["r²SCAN single point, 2 runs (11 atoms): 14 s (32 k-points) and 29 s (120 k-points) on 4 vCPUs (Intel Xeon).", "r²SCAN single point with band energies, 2 runs (11 atoms, 75 k-points): 11 s (bands at 60 k-points) and 13 s (bands at 131 k-points) on 16 vCPUs.", "r²SCAN+SOC single point with band energies (11 atoms, 48 k-points, with a search for the band edges over many further k-points): 19 s on 16 vCPUs (Intel Xeon).", "Together these used 14 vCPU-minutes."]}}